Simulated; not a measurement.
{"material": "Ta on c-BN(001)", "family": "contacts to nitride semiconductors", "design": {"semiconductor": "c-BN", "face": "(001)", "contact": "Ta"}, "name": "Ta on c-BN(001)", "semiconductor": "c-BN", "semiconductor_face": "(001)", "contact": "Ta", "contact_structure": "bcc", "contact_space_group": "Im-3m", "spin": "none, so any magnetic order is left out", "terminating_element": null, "segregated_element": null, "method": "Periodic cells of alternating semiconductor and contact, each with two interfaces and its own orientation of the contact, which takes the strain. The learned potential PET-MAD chose each cell's endings and arrangement. Our DFT code then relaxed all but the semiconductor's middle in r²SCAN (PAW, 480 eV). A barrier joins r²SCAN's Fermi level to the bulk's HSE06 band edges through the electrostatic potential in that middle, with spin–orbit coupling in the valence edge. It and the interface energy are means of the cell's two interfaces. The interface energy is against the bulk semiconductor and the strained contact, whose strain energy is the learned potential's, at the chemical potentials given, which are in the middle of any range that is left free, and against the pure element for any added atoms. That with no reservoir has each cell at the potentials that favour it least, of those that the two crystals allow. A relaxation has settled once its forces are under 0.12 eV/Å and the next step promises under 0.03 eV, or once they are under 0.35 eV/Å and two steps have gained under 0.03 eV.", "check_against_measurements": {"summary": "This method failed its comparison with measurements on such contacts. Against published electron barriers of 13 contacts on GaN and AlN, it was 1.16 eV off (root mean square), though studies of n-type and p-type layers differ by more than that among themselves. Within one study, the difference between two contacts was 1.00 eV off, which is worse than the 0.42 eV of predicting none. AlGaN₂, BN, most compounds and interface energies are unchecked. That comparison came before the search was made to favour stoichiometric faces, and a rerun of most of its cases was still worse than predicting none. The calculated gaps of GaN and AlN are 3.15 and 5.61 eV, against a measured 3.43 (Liu et al., MRS Proceedings) and 6.02 (Physical Review B 82, 075208, 2010). So these values are this method's, and aren't known to be a real contact's.", "properties": {}}, "notes": ["every interface is clean and at 0 K; the search lets the outer 3 to 4 Å of each crystal mix, which for a reactive metal can take up most or all of the contact, as that may be only 11 Å thick", "the search is short and can miss the lowest arrangement, and the barriers have no image lowering or band bending", "the k-mesh is shifted to leave out the zone's centre, so states at a band's very edge aren't sampled; a negative barrier means that the Fermi level lies in the band, and its size is rough", "VASP supplied the band edges' small steps from the k-mesh to the true extrema, and the spin–orbit shift", "in choosing the cells, any more or less N than a stoichiometric face has was priced at whichever end of the semiconductor's range of chemical potentials favours it least"], "caution": "Some of these results are doubtful; see the notes after them.", "electron_barrier_eV": 2.87, "hole_barrier_eV": 2.91, "hse06_band_gap_eV": 5.78, "interface_energy_J_per_m2": 3.13, "interface_energy_with_no_reservoir_J_per_m2": 3.49, "values_are": "means over the cells", "cells_without_a_result": 0, "barrier_standard_error_eV": 0.34, "barrier_standard_error_is": "from the difference between a cell's two interfaces", "chemical_potentials_against_the_elements_eV": {"B": -1.32, "N": -1.32, "Ta": 0.0}, "cells": [{"contact_face": "(110)", "contact_strains_percent": [2.7, -5.9], "area_angstrom2": 52.2, "formula": "B73N77Ta42", "electron_barrier_eV": 2.53, "hole_barrier_eV": 3.25, "interface_energy_J_per_m2": 2.48, "rough_electron_barriers_at_the_semiconductors_upper_and_lower_faces_from_the_field_in_its_middle_eV": [1.51, 3.55], "k_mesh": [4, 4, 1], "largest_force_eV_per_angstrom": 0.347, "relaxation_settled": true, "thickest_mixed_layer_angstrom": 0.0, "contact_atoms": 42, "contact_atoms_over_3.6_angstrom_from_the_semiconductors": 28, "structure_from_the_learned_potential": {"lattice_angstrom": [[-5.11, 5.11, 0.0], [-2.555, -7.665, 0.0], [-0.164, -1.117, 31.453]], "species": ["Ta", "Ta", "Ta", "Ta", "Ta", "Ta", "Ta", "Ta", "Ta", "Ta", "Ta", "Ta", "Ta", "Ta", "N", "B", "N", "N", "N", "N", "N", "B", "B", "B", "B", "B", "B", "B", "B", "N", "N", "N", "N", "N", "N", "N", "N", "B", "B", "B", "B", "B", "B", "B", "B", "N", "N", "N", "N", "N", "N", "N", "N", "B", "B", "B", "B", "B", "B", "B", "B", "N", "N", "N", "N", "N", "N", "N", "N", "B", "B", "B", "B", "B", "B", "B", "B", "N", "N", "N", "N", "N", "N", "N", "N", "B", "B", "B", "B", "B", "B", "B", "B", "N", "N", "N", "N", "N", "N", "N", "N", "B", "B", "B", "B", "B", "B", "B", "B", "N", "N", "N", "N", "N", "N", "N", "N", "B", "B", "B", "B", "B", "B", "B", "B", "N", "N", "N", "N", "N", "N", "N", "N", "B", "B", "B", "B", "B", "B", "B", "B", "N", "N", "N", "N", "N", "N", "N", "N", "B", "B", "B", "B", "B", "B", "B", "B", "N", "N", "N", "N", "N", "N", "N", "Ta", "Ta", "Ta", "Ta", "Ta", "Ta", "Ta", "Ta", "Ta", "Ta", "Ta", "Ta", "Ta", "Ta", "Ta", "Ta", "Ta", "Ta", "Ta", "Ta", "Ta", "Ta", "Ta", "Ta", "Ta", "Ta", "Ta", "Ta"], "cartesian_positions_angstrom": [[-4.015, 0.88, -12.119], [-3.997, 3.801, -12.104], [-1.506, -3.167, -12.092], [-6.628, -0.976, -12.089], [-4.066, -2.038, -12.045], [-1.45, -0.235, -12.047], [-4.028, -4.96, -12.03], [-5.309, -0.014, -9.812], [-5.266, 2.928, -9.812], [-2.776, 1.646, -9.659], [-2.804, -1.217, -9.644], [-2.82, -4.049, -9.641], [-5.39, -3.035, -9.558], [-2.689, -6.893, -9.517], [-3.866, 0.095, -8.203], [-1.216, -0.64, -8.182], [-6.502, -0.036, -8.163], [-3.803, 2.787, -8.156], [-3.824, -5.288, -8.152], [-3.752, -2.589, -8.155], [-1.277, -2.219, -8.015], [-5.14, 0.028, -7.289], [-5.096, -5.099, -7.26], [-2.573, -5.174, -7.237], [-2.656, -0.043, -7.238], [-5.051, 2.642, -7.215], [-4.94, -2.557, -7.199], [-2.551, -2.552, -7.183], [-0.063, -0.024, -7.116], [-5.118, -1.273, -6.368], [-5.117, 1.308, -6.372], [-2.565, 1.261, -6.347], [-2.545, -3.849, -6.319], [-5.068, -3.825, -6.322], [-2.555, -6.419, -6.304], [-2.611, -1.283, -6.271], [-5.054, 3.855, -6.252], [-3.836, 1.276, -5.43], [-6.376, 1.279, -5.424], [-1.295, 1.269, -5.408], [-6.379, -1.284, -5.414], [-3.81, -3.836, -5.398], [-6.346, -3.825, -5.379], [-1.287, -1.272, -5.376], [-3.85, -1.272, -5.383], [-6.373, -0.002, -4.529], [-3.816, 2.549, -4.52], [-3.827, -5.118, -4.517], [-1.27, -2.558, -4.514], [-3.849, 0.008, -4.518], [-3.835, -2.558, -4.505], [-6.367, -2.549, -4.509], [-1.286, 0.006, -4.507], [-2.545, -5.115, -3.613], [-2.549, -2.554, -3.603], [-2.563, 0.003, -3.605], [-5.104, -2.553, -3.595], [-5.107, 0.001, -3.607], [-5.097, 2.556, -3.609], [0.006, 0.003, -3.605], [-5.103, -5.113, -3.606], [-2.555, -3.832, -2.71], [-2.555, -1.278, -2.71], [-2.555, 1.278, -2.71], [-5.11, -1.278, -2.71], [-5.11, 1.278, -2.71], [-5.11, 3.832, -2.71], [-2.555, -6.387, -2.71], [-5.11, -3.832, -2.71], [-6.387, -1.278, -1.807], [-1.278, -3.832, -1.807], [-1.278, -1.278, -1.807], [-3.832, -3.832, -1.807], [-3.832, -1.278, -1.807], [-3.832, 1.278, -1.807], [-6.387, -3.832, -1.807], [-1.278, 1.278, -1.807], [-6.387, 0.0, -0.903], [-1.278, -2.555, -0.903], [-1.278, 0.0, -0.903], [-3.832, -2.555, -0.903], [-3.832, 0.0, -0.903], [-3.832, 2.555, -0.903], [-6.387, -2.555, -0.903], [-3.832, -5.11, -0.903], [-5.11, -2.555, 0.0], [-5.11, 0.0, 0.0], [-5.11, 2.555, 0.0], [-2.555, -5.11, 0.0], [-2.555, -2.555, 0.0], [-2.555, 0.0, 0.0], [-5.11, -5.11, 0.0], [0.0, 0.0, 0.0], [-5.11, -1.278, 0.903], [-5.11, 1.278, 0.903], [-5.11, 3.832, 0.903], [-2.555, -3.832, 0.903], [-2.555, -1.278, 0.903], [-2.555, 1.278, 0.903], [-5.11, -3.832, 0.903], [-2.555, -6.387, 0.903], [-3.832, -3.832, 1.807], [-3.832, -1.278, 1.807], [-3.832, 1.278, 1.807], [-6.387, -1.278, 1.807], [-1.278, -3.832, 1.807], [-1.278, -1.278, 1.807], [-1.278, 1.278, 1.807], [-6.387, -3.832, 1.807], [-3.832, -2.555, 2.71], [-3.832, 0.0, 2.71], [-3.832, 2.555, 2.71], [-6.387, 0.0, 2.71], [-1.278, -2.555, 2.71], [-1.278, 0.0, 2.71], [-3.832, -5.11, 2.71], [-6.387, -2.555, 2.71], [-2.552, -5.114, 3.594], [-2.553, -2.553, 3.587], [-2.556, -0.002, 3.587], [-5.113, -2.55, 3.596], [-5.113, 0.002, 3.597], [-5.108, 2.551, 3.6], [0.006, 0.002, 3.596], [-2.555, 2.558, 3.59], [-5.114, -3.831, 4.506], [-5.112, -1.27, 4.515], [-2.55, -3.831, 4.505], [-2.557, 1.276, 4.504], [-2.559, -1.279, 4.504], [-2.555, -6.393, 4.513], [-5.114, 1.276, 4.52], [-5.11, 3.831, 4.516], [-3.833, -3.829, 5.353], [-3.831, -1.252, 5.369], [-1.284, 1.259, 5.36], [-6.387, -1.287, 5.384], [-1.28, -1.29, 5.388], [-6.385, 1.27, 5.403], [-3.836, 1.284, 5.396], [-6.386, -3.826, 5.405], [-3.833, -5.091, 6.29], [-3.835, -2.556, 6.298], [-1.289, -0.003, 6.299], [-3.835, -0.004, 6.325], [-1.277, -2.558, 6.33], [-6.398, -0.003, 6.34], [-3.829, 2.544, 6.34], [-6.381, -2.564, 6.35], [-2.579, -5.357, 7.072], [-5.094, -2.316, 7.111], [-2.556, -2.629, 7.113], [-2.555, 0.02, 7.118], [-5.1, -4.988, 7.127], [-0.04, -0.02, 7.286], [-5.099, 0.012, 7.308], [-5.114, 2.557, 7.329], [-2.697, -6.308, 8.11], [-5.194, 3.866, 8.182], [-5.08, -1.39, 8.194], [-5.127, 1.247, 8.205], [-5.07, -4.583, 8.455], [-2.59, -2.872, 8.472], [-2.564, 0.097, 8.505], [-6.721, -2.019, 9.735], [-1.626, 1.553, 9.737], [-1.645, -1.357, 9.76], [-1.612, -4.194, 9.765], [-4.209, -3.139, 9.764], [-4.178, 2.706, 9.773], [-4.187, -0.2, 9.785], [-0.353, -0.42, 12.145], [-5.472, 1.774, 12.151], [-2.916, -5.18, 12.15], [-5.472, -1.148, 12.157], [-5.456, -4.078, 12.165], [-2.902, 0.666, 12.172], [-2.925, -2.261, 12.176], [-4.192, -3.169, 14.565], [-6.747, -2.071, 14.554], [-4.187, 2.672, 14.559], [-4.189, -0.25, 14.563], [-1.633, 1.575, 14.558], [-1.634, -1.343, 14.559], [-1.638, -4.26, 14.556], [-5.466, -4.073, 16.981], [-0.359, -0.439, 16.983], [-5.471, 1.757, 16.976], [-5.472, -1.158, 16.973], [-2.904, 0.664, 16.985], [-2.914, -2.257, 16.994], [-2.919, -5.176, 16.984]]}, "structure_relaxed_in_r2scan": {"lattice_angstrom": [[-5.11, 5.11, 0.0], [-2.555, -7.665, 0.0], [0.102, -1.0, 31.451]], "species": ["Ta", "Ta", "Ta", "Ta", "Ta", "Ta", "Ta", "Ta", "Ta", "Ta", "Ta", "Ta", "Ta", "Ta", "N", "B", "N", "N", "N", "N", "N", "B", "B", "B", "B", "B", "B", "B", "B", "N", "N", "N", "N", "N", "N", "N", "N", "B", "B", "B", "B", "B", "B", "B", "B", "N", "N", "N", "N", "N", "N", "N", "N", "B", "B", "B", "B", "B", "B", "B", "B", "N", "N", "N", "N", "N", "N", "N", "N", "B", "B", "B", "B", "B", "B", "B", "B", "N", "N", "N", "N", "N", "N", "N", "N", "B", "B", "B", "B", "B", "B", "B", "B", "N", "N", "N", "N", "N", "N", "N", "N", "B", "B", "B", "B", "B", "B", "B", "B", "N", "N", "N", "N", "N", "N", "N", "N", "B", "B", "B", "B", "B", "B", "B", "B", "N", "N", "N", "N", "N", "N", "N", "N", "B", "B", "B", "B", "B", "B", "B", "B", "N", "N", "N", "N", "N", "N", "N", "N", "B", "B", "B", "B", "B", "B", "B", "B", "N", "N", "N", "N", "N", "N", "N", "Ta", "Ta", "Ta", "Ta", "Ta", "Ta", "Ta", "Ta", "Ta", "Ta", "Ta", "Ta", "Ta", "Ta", "Ta", "Ta", "Ta", "Ta", "Ta", "Ta", "Ta", "Ta", "Ta", "Ta", "Ta", "Ta", "Ta", "Ta"], "cartesian_positions_angstrom": [[-4.303, 0.896, -12.15], [-4.302, 3.846, -12.091], [-1.765, -3.123, -12.095], [-6.897, -0.922, -12.072], [-4.349, -2.042, -12.037], [-1.732, -0.198, -12.088], [-4.317, -4.932, -12.091], [-5.526, -0.001, -9.817], [-5.486, 2.867, -9.811], [-3.008, 1.658, -9.693], [-3.008, -1.219, -9.694], [-3.094, -4.063, -9.713], [-5.666, -3.011, -9.49], [-3.013, -6.989, -9.656], [-3.896, 0.094, -8.222], [-1.268, -0.72, -8.204], [-6.474, 0.03, -8.102], [-3.837, 2.807, -8.164], [-3.854, -5.319, -8.199], [-3.827, -2.602, -8.192], [-1.283, -2.252, -7.95], [-5.145, 0.056, -7.288], [-5.11, -5.105, -7.281], [-2.598, -5.17, -7.263], [-2.67, -0.061, -7.273], [-5.065, 2.638, -7.188], [-5.033, -2.554, -7.204], [-2.592, -2.55, -7.19], [0.038, -0.031, -7.193], [-5.116, -1.261, -6.35], [-5.112, 1.312, -6.339], [-2.581, 1.258, -6.365], [-2.576, -3.848, -6.328], [-5.082, -3.831, -6.319], [-2.559, -6.422, -6.332], [-2.631, -1.282, -6.262], [-5.061, 3.862, -6.252], [-3.838, 1.278, -5.437], [-6.4, 1.279, -5.444], [-1.304, 1.256, -5.443], [-6.389, -1.274, -5.442], [-3.831, -3.84, -5.419], [-6.353, -3.82, -5.394], [-1.295, -1.268, -5.404], [-3.864, -1.27, -5.394], [-6.39, 0.002, -4.526], [-3.817, 2.556, -4.515], [-3.834, -5.122, -4.521], [-1.285, -2.556, -4.519], [-3.848, 0.01, -4.506], [-3.843, -2.561, -4.502], [-6.372, -2.538, -4.508], [-1.288, -0.003, -4.508], [-2.558, -5.114, -3.624], [-2.562, -2.555, -3.616], [-2.565, 0.004, -3.615], [-5.11, -2.554, -3.61], [-5.118, 0.004, -3.62], [-5.107, 2.554, -3.626], [0.004, 0.003, -3.618], [-5.108, -5.116, -3.617], [-2.555, -3.832, -2.71], [-2.555, -1.278, -2.71], [-2.555, 1.278, -2.71], [-5.11, -1.278, -2.71], [-5.11, 1.278, -2.71], [-5.11, 3.832, -2.71], [-2.555, -6.387, -2.71], [-5.11, -3.832, -2.71], [-6.387, -1.278, -1.807], [-1.278, -3.832, -1.807], [-1.278, -1.278, -1.807], [-3.832, -3.832, -1.807], [-3.832, -1.278, -1.807], [-3.832, 1.278, -1.807], [-6.387, -3.832, -1.807], [-1.278, 1.278, -1.807], [-6.387, 0.0, -0.903], [-1.278, -2.555, -0.903], [-1.278, 0.0, -0.903], [-3.832, -2.555, -0.903], [-3.832, 0.0, -0.903], [-3.832, 2.555, -0.903], [-6.387, -2.555, -0.903], [-3.832, -5.11, -0.903], [-5.11, -2.555, 0.0], [-5.11, 0.0, 0.0], [-5.11, 2.555, 0.0], [-2.555, -5.11, 0.0], [-2.555, -2.555, 0.0], [-2.555, 0.0, 0.0], [-5.11, -5.11, 0.0], [0.0, 0.0, 0.0], [-5.11, -1.278, 0.903], [-5.11, 1.278, 0.903], [-5.11, 3.832, 0.903], [-2.555, -3.832, 0.903], [-2.555, -1.278, 0.903], [-2.555, 1.278, 0.903], [-5.11, -3.832, 0.903], [-2.555, -6.387, 0.903], [-3.832, -3.832, 1.807], [-3.832, -1.278, 1.807], [-3.832, 1.278, 1.807], [-6.387, -1.278, 1.807], [-1.278, -3.832, 1.807], [-1.278, -1.278, 1.807], [-1.278, 1.278, 1.807], [-6.387, -3.832, 1.807], [-3.832, -2.555, 2.71], [-3.832, 0.0, 2.71], [-3.832, 2.555, 2.71], [-6.387, 0.0, 2.71], [-1.278, -2.555, 2.71], [-1.278, 0.0, 2.71], [-3.832, -5.11, 2.71], [-6.387, -2.555, 2.71], [-2.553, -5.111, 3.602], [-2.552, -2.558, 3.6], [-2.556, 0.001, 3.603], [-5.113, -2.558, 3.604], [-5.111, 0.002, 3.607], [-5.108, 2.554, 3.615], [0.003, -0.007, 3.607], [-2.558, 2.553, 3.603], [-5.116, -3.834, 4.511], [-5.114, -1.277, 4.513], [-2.55, -3.835, 4.51], [-2.559, 1.279, 4.516], [-2.545, -1.281, 4.502], [-2.555, -6.395, 4.514], [-5.106, 1.274, 4.524], [-5.106, 3.831, 4.526], [-3.835, -3.821, 5.376], [-3.824, -1.254, 5.381], [-1.285, 1.263, 5.39], [-6.386, -1.279, 5.414], [-1.272, -1.28, 5.417], [-6.38, 1.276, 5.425], [-3.838, 1.281, 5.431], [-6.387, -3.827, 5.436], [-3.835, -5.078, 6.303], [-3.829, -2.544, 6.299], [-1.286, 0.003, 6.312], [-3.837, -0.012, 6.328], [-1.279, -2.555, 6.329], [-6.396, 0.002, 6.347], [-3.829, 2.546, 6.349], [-6.377, -2.557, 6.355], [-2.575, -5.333, 7.089], [-5.085, -2.338, 7.144], [-2.55, -2.614, 7.129], [-2.555, 0.02, 7.137], [-5.102, -4.98, 7.155], [-0.042, -0.008, 7.316], [-5.096, 0.011, 7.342], [-5.126, 2.554, 7.351], [-2.683, -6.287, 8.116], [-5.189, 3.866, 8.182], [-5.074, -1.394, 8.212], [-5.132, 1.247, 8.224], [-5.069, -4.553, 8.467], [-2.601, -2.911, 8.466], [-2.569, 0.122, 8.507], [-6.697, -1.92, 9.771], [-1.614, 1.6, 9.743], [-1.635, -1.318, 9.762], [-1.6, -4.133, 9.813], [-4.198, -3.069, 9.784], [-4.157, 2.812, 9.81], [-4.171, -0.113, 9.808], [-0.364, -0.29, 12.145], [-5.492, 1.915, 12.19], [-2.943, -5.042, 12.174], [-5.498, -1.003, 12.194], [-5.493, -3.944, 12.2], [-2.931, 0.788, 12.192], [-2.947, -2.125, 12.182], [-4.22, -3.008, 14.579], [-6.787, -1.928, 14.592], [-4.221, 2.812, 14.585], [-4.209, -0.107, 14.574], [-1.656, 1.74, 14.572], [-1.659, -1.195, 14.557], [-1.671, -4.124, 14.579], [-5.487, -3.909, 16.962], [-0.381, -0.29, 16.99], [-5.494, 1.91, 16.963], [-5.493, -0.992, 16.967], [-2.919, 0.816, 16.953], [-2.946, -2.107, 16.977], [-2.951, -5.019, 16.974]]}}, {"contact_face": "(310)", "contact_strains_percent": [3.1, -2.2], "area_angstrom2": 52.2, "formula": "B74N75Ta36", "electron_barrier_eV": 2.83, "hole_barrier_eV": 2.96, "interface_energy_J_per_m2": 3.43, "rough_electron_barriers_at_the_semiconductors_upper_and_lower_faces_from_the_field_in_its_middle_eV": [2.47, 3.19], "k_mesh": [4, 4, 1], "largest_force_eV_per_angstrom": 0.211, "relaxation_settled": true, "thickest_mixed_layer_angstrom": 0.0, "contact_atoms": 36, "contact_atoms_over_3.6_angstrom_from_the_semiconductors": 19, "structure_from_the_learned_potential": {"lattice_angstrom": [[5.11, 5.11, 0.0], [-5.11, 5.11, 0.0], [-0.264, 0.444, 29.706]], "species": ["Ta", "Ta", "Ta", "Ta", "Ta", "Ta", "Ta", "Ta", "Ta", "Ta", "Ta", "Ta", "B", "N", "N", "N", "N", "N", "B", "B", "B", "B", "B", "B", "B", "B", "N", "N", "N", "N", "N", "N", "N", "N", "B", "B", "B", "B", "B", "B", "B", "B", "N", "N", "N", "N", "N", "N", "N", "N", "B", "B", "B", "B", "B", "B", "B", "B", "N", "N", "N", "N", "N", "N", "N", "N", "B", "B", "B", "B", "B", "B", "B", "B", "N", "N", "N", "N", "N", "N", "N", "N", "B", "B", "B", "B", "B", "B", "B", "B", "N", "N", "N", "N", "N", "N", "N", "N", "B", "B", "B", "B", "B", "B", "B", "B", "N", "N", "N", "N", "N", "N", "N", "N", "B", "B", "B", "B", "B", "B", "B", "B", "N", "N", "N", "N", "N", "N", "N", "N", "B", "B", "B", "B", "B", "B", "B", "B", "N", "N", "N", "N", "N", "N", "N", "N", "B", "B", "B", "B", "B", "B", "B", "B", "N", "N", "N", "N", "N", "N", "B", "Ta", "Ta", "Ta", "Ta", "Ta", "Ta", "Ta", "Ta", "Ta", "Ta", "Ta", "Ta", "Ta", "Ta", "Ta", "Ta", "Ta", "Ta", "Ta", "Ta", "Ta", "Ta", "Ta", "Ta"], "cartesian_positions_angstrom": [[-1.244, 7.991, -12.138], [2.222, 7.974, -12.099], [0.423, 2.838, -12.076], [0.426, 5.963, -11.271], [-2.914, 5.886, -11.284], [3.887, 5.792, -11.151], [2.026, 3.943, -9.937], [-1.219, 4.03, -9.904], [0.605, 9.007, -9.87], [-1.203, 7.017, -9.18], [0.378, 1.596, -9.106], [2.262, 6.729, -9.089], [3.846, 5.013, -8.712], [2.106, 2.524, -8.444], [-1.28, 5.216, -8.128], [-3.817, 5.03, -8.124], [1.256, 5.146, -8.141], [-1.238, 2.628, -8.117], [0.03, 10.121, -7.333], [2.518, 5.061, -7.299], [-0.005, 5.138, -7.294], [-2.552, 5.106, -7.285], [-2.31, 7.645, -7.144], [-0.288, 7.644, -7.122], [-2.447, 2.595, -7.116], [-0.26, 2.594, -7.014], [0.0, 1.274, -6.341], [-0.02, 8.926, -6.332], [2.575, 6.38, -6.326], [2.585, 3.832, -6.325], [0.007, 3.854, -6.311], [-2.551, 3.843, -6.304], [0.003, 6.384, -6.294], [-2.54, 6.366, -6.292], [1.289, 3.834, -5.417], [-3.82, 6.387, -5.42], [1.276, 6.386, -5.415], [1.273, 8.938, -5.415], [3.832, 3.847, -5.394], [3.83, 6.366, -5.393], [-1.276, 6.368, -5.38], [-1.285, 3.855, -5.374], [1.279, 2.554, -4.521], [1.275, 7.66, -4.516], [-3.838, 5.11, -4.527], [1.287, 5.107, -4.516], [-1.279, 2.552, -4.514], [-1.281, 7.665, -4.502], [3.839, 5.112, -4.505], [-1.283, 5.103, -4.488], [5.121, 5.114, -3.612], [0.001, 2.554, -3.604], [-2.56, 2.557, -3.602], [-2.569, 5.11, -3.598], [2.557, 2.556, -3.599], [2.557, 5.108, -3.605], [0.009, 5.109, -3.605], [-0.002, 7.666, -3.603], [0.0, 1.278, -2.71], [0.0, 3.832, -2.71], [-2.555, 3.832, -2.71], [-2.555, 6.387, -2.71], [2.555, 3.832, -2.71], [2.555, 6.387, -2.71], [0.0, 6.387, -2.71], [0.0, 8.942, -2.71], [-3.832, 3.832, -1.807], [1.278, 1.278, -1.807], [3.832, 6.387, -1.807], [-1.278, 3.832, -1.807], [-1.278, 6.387, -1.807], [3.832, 3.832, -1.807], [1.278, 3.832, -1.807], [1.278, 6.387, -1.807], [-3.832, 5.11, -0.903], [1.278, 2.555, -0.903], [-1.278, 2.555, -0.903], [-1.278, 5.11, -0.903], [-1.278, 7.665, -0.903], [3.832, 5.11, -0.903], [1.278, 5.11, -0.903], [1.278, 7.665, -0.903], [-2.555, 2.555, 0.0], [-2.555, 5.11, 0.0], [5.11, 5.11, 0.0], [0.0, 2.555, 0.0], [0.0, 5.11, 0.0], [0.0, 7.665, 0.0], [2.555, 2.555, 0.0], [2.555, 5.11, 0.0], [-2.555, 3.832, 0.903], [-2.555, 6.387, 0.903], [0.0, 1.278, 0.903], [0.0, 3.832, 0.903], [0.0, 6.387, 0.903], [0.0, 8.942, 0.903], [2.555, 3.832, 0.903], [2.555, 6.387, 0.903], [3.832, 6.387, 1.807], [-1.278, 3.832, 1.807], [-3.832, 3.832, 1.807], [1.278, 1.278, 1.807], [1.278, 3.832, 1.807], [1.278, 6.387, 1.807], [-1.278, 6.387, 1.807], [3.832, 3.832, 1.807], [-1.278, 2.555, 2.71], [-1.278, 5.11, 2.71], [-3.832, 5.11, 2.71], [1.278, 2.555, 2.71], [1.278, 5.11, 2.71], [1.278, 7.665, 2.71], [-1.278, 7.665, 2.71], [3.832, 5.11, 2.71], [5.112, 5.111, 3.604], [0.003, 2.546, 3.602], [2.55, 7.668, 3.598], [-2.549, 5.106, 3.607], [2.561, 2.55, 3.6], [2.55, 5.116, 3.603], [-0.001, 5.105, 3.602], [-0.002, 7.677, 3.604], [-0.008, 6.39, 4.499], [2.55, 6.398, 4.508], [-0.003, 8.949, 4.51], [-2.553, 3.828, 4.514], [0.006, 1.282, 4.508], [2.552, 3.822, 4.51], [0.004, 3.813, 4.516], [-2.539, 6.393, 4.51], [1.252, 6.403, 5.376], [-3.834, 3.848, 5.396], [-1.28, 1.294, 5.38], [-1.282, 3.79, 5.398], [-3.813, 6.4, 5.391], [1.29, 3.789, 5.396], [-1.283, 8.952, 5.398], [-1.258, 6.389, 5.41], [3.808, 5.123, 6.28], [-3.821, 5.148, 6.28], [1.258, 5.115, 6.291], [1.255, 7.668, 6.31], [-1.257, 5.093, 6.33], [-1.284, 2.535, 6.334], [1.313, 2.534, 6.365], [-1.252, 7.7, 6.364], [0.018, 4.814, 7.058], [-0.012, 0.044, 7.109], [2.535, 5.149, 7.139], [2.498, 7.661, 7.224], [0.024, 7.832, 7.228], [0.019, 2.517, 7.257], [-2.582, 5.11, 7.268], [-2.494, 7.554, 7.269], [-2.744, 3.799, 8.1], [2.515, 6.306, 8.115], [0.106, 3.846, 8.145], [-2.342, 6.327, 8.143], [-0.072, 1.236, 8.161], [0.066, 7.574, 8.652], [3.742, 6.146, 8.97], [0.32, 9.553, 9.195], [1.975, 4.414, 9.301], [-1.451, 4.442, 9.552], [-1.591, 7.277, 9.82], [1.919, 7.349, 9.973], [0.193, 2.298, 10.167], [3.658, 5.391, 11.282], [0.27, 5.415, 11.422], [-3.279, 5.383, 11.446], [0.172, 8.377, 12.249], [1.946, 3.3, 12.265], [-1.496, 3.317, 12.322], [0.188, 1.28, 13.363], [-1.51, 6.383, 13.386], [1.924, 6.382, 13.354], [-3.217, 4.318, 14.386], [0.218, 4.331, 14.397], [3.614, 4.307, 14.386], [-1.498, 2.284, 15.467], [1.897, 2.294, 15.473], [0.213, 7.399, 15.468], [0.214, 0.206, 16.497], [-1.505, 5.343, 16.498], [1.899, 5.324, 16.518]]}, "structure_relaxed_in_r2scan": {"lattice_angstrom": [[5.11, 5.11, 0.0], [-5.11, 5.11, 0.0], [-0.195, 0.511, 29.694]], "species": ["Ta", "Ta", "Ta", "Ta", "Ta", "Ta", "Ta", "Ta", "Ta", "Ta", "Ta", "Ta", "B", "N", "N", "N", "N", "N", "B", "B", "B", "B", "B", "B", "B", "B", "N", "N", "N", "N", "N", "N", "N", "N", "B", "B", "B", "B", "B", "B", "B", "B", "N", "N", "N", "N", "N", "N", "N", "N", "B", "B", "B", "B", "B", "B", "B", "B", "N", "N", "N", "N", "N", "N", "N", "N", "B", "B", "B", "B", "B", "B", "B", "B", "N", "N", "N", "N", "N", "N", "N", "N", "B", "B", "B", "B", "B", "B", "B", "B", "N", "N", "N", "N", "N", "N", "N", "N", "B", "B", "B", "B", "B", "B", "B", "B", "N", "N", "N", "N", "N", "N", "N", "N", "B", "B", "B", "B", "B", "B", "B", "B", "N", "N", "N", "N", "N", "N", "N", "N", "B", "B", "B", "B", "B", "B", "B", "B", "N", "N", "N", "N", "N", "N", "N", "N", "B", "B", "B", "B", "B", "B", "B", "B", "N", "N", "N", "N", "N", "N", "B", "Ta", "Ta", "Ta", "Ta", "Ta", "Ta", "Ta", "Ta", "Ta", "Ta", "Ta", "Ta", "Ta", "Ta", "Ta", "Ta", "Ta", "Ta", "Ta", "Ta", "Ta", "Ta", "Ta", "Ta"], "cartesian_positions_angstrom": [[-1.295, 7.95, -12.143], [2.151, 7.936, -12.092], [0.383, 2.815, -12.072], [0.38, 5.955, -11.271], [-2.964, 5.888, -11.292], [3.837, 5.776, -11.176], [1.964, 3.929, -9.969], [-1.278, 4.084, -9.881], [0.608, 8.976, -9.881], [-1.265, 7.066, -9.181], [0.348, 1.589, -9.15], [2.249, 6.729, -9.111], [3.832, 4.927, -8.712], [1.987, 2.534, -8.396], [-1.282, 5.233, -8.133], [-3.824, 5.056, -8.13], [1.261, 5.159, -8.134], [-1.248, 2.609, -8.132], [0.03, 10.131, -7.339], [2.52, 5.054, -7.315], [-0.002, 5.157, -7.311], [-2.562, 5.132, -7.301], [-2.4, 7.649, -7.139], [-0.237, 7.648, -7.166], [-2.439, 2.582, -7.111], [-0.243, 2.583, -7.054], [-0.017, 1.272, -6.338], [-0.024, 8.926, -6.344], [2.575, 6.376, -6.318], [2.584, 3.837, -6.325], [0.004, 3.849, -6.329], [-2.556, 3.849, -6.322], [0.002, 6.393, -6.314], [-2.558, 6.376, -6.289], [1.287, 3.834, -5.436], [-3.834, 6.387, -5.428], [1.275, 6.39, -5.432], [1.269, 8.94, -5.441], [3.831, 3.848, -5.412], [3.824, 6.364, -5.404], [-1.282, 6.373, -5.403], [-1.288, 3.854, -5.399], [1.278, 2.559, -4.521], [1.282, 7.669, -4.522], [-3.839, 5.105, -4.521], [1.282, 5.108, -4.521], [-1.275, 2.556, -4.513], [-1.274, 7.667, -4.508], [3.838, 5.109, -4.5], [-1.273, 5.107, -4.5], [5.114, 5.109, -3.611], [0.004, 2.556, -3.616], [-2.555, 2.556, -3.616], [-2.558, 5.109, -3.612], [2.557, 2.556, -3.617], [2.554, 5.109, -3.612], [0.006, 5.11, -3.612], [0.005, 7.666, -3.617], [0.0, 1.278, -2.71], [0.0, 3.832, -2.71], [-2.555, 3.832, -2.71], [-2.555, 6.387, -2.71], [2.555, 3.832, -2.71], [2.555, 6.387, -2.71], [0.0, 6.387, -2.71], [0.0, 8.942, -2.71], [-3.832, 3.832, -1.807], [1.278, 1.278, -1.807], [3.832, 6.387, -1.807], [-1.278, 3.832, -1.807], [-1.278, 6.387, -1.807], [3.832, 3.832, -1.807], [1.278, 3.832, -1.807], [1.278, 6.387, -1.807], [-3.832, 5.11, -0.903], [1.278, 2.555, -0.903], [-1.278, 2.555, -0.903], [-1.278, 5.11, -0.903], [-1.278, 7.665, -0.903], [3.832, 5.11, -0.903], [1.278, 5.11, -0.903], [1.278, 7.665, -0.903], [-2.555, 2.555, 0.0], [-2.555, 5.11, 0.0], [5.11, 5.11, 0.0], [0.0, 2.555, 0.0], [0.0, 5.11, 0.0], [0.0, 7.665, 0.0], [2.555, 2.555, 0.0], [2.555, 5.11, 0.0], [-2.555, 3.832, 0.903], [-2.555, 6.387, 0.903], [0.0, 1.278, 0.903], [0.0, 3.832, 0.903], [0.0, 6.387, 0.903], [0.0, 8.942, 0.903], [2.555, 3.832, 0.903], [2.555, 6.387, 0.903], [3.832, 6.387, 1.807], [-1.278, 3.832, 1.807], [-3.832, 3.832, 1.807], [1.278, 1.278, 1.807], [1.278, 3.832, 1.807], [1.278, 6.387, 1.807], [-1.278, 6.387, 1.807], [3.832, 3.832, 1.807], [-1.278, 2.555, 2.71], [-1.278, 5.11, 2.71], [-3.832, 5.11, 2.71], [1.278, 2.555, 2.71], [1.278, 5.11, 2.71], [1.278, 7.665, 2.71], [-1.278, 7.665, 2.71], [3.832, 5.11, 2.71], [5.11, 5.112, 3.61], [0.0, 2.549, 3.605], [2.553, 7.666, 3.604], [-2.548, 5.114, 3.615], [2.559, 2.551, 3.608], [2.55, 5.111, 3.611], [-0.002, 5.106, 3.612], [-0.003, 7.67, 3.607], [-0.006, 6.392, 4.515], [2.54, 6.398, 4.51], [-0.001, 8.943, 4.505], [-2.548, 3.83, 4.511], [-0.005, 1.286, 4.51], [2.553, 3.821, 4.51], [0.002, 3.814, 4.516], [-2.537, 6.396, 4.526], [1.248, 6.406, 5.409], [-3.824, 3.848, 5.401], [-1.293, 1.289, 5.407], [-1.28, 3.796, 5.411], [-3.819, 6.39, 5.412], [1.287, 3.785, 5.404], [-1.285, 8.94, 5.407], [-1.254, 6.4, 5.446], [3.805, 5.11, 6.267], [-3.825, 5.134, 6.28], [1.256, 5.106, 6.293], [1.255, 7.683, 6.318], [-1.258, 5.085, 6.334], [-1.286, 2.543, 6.354], [1.303, 2.525, 6.363], [-1.252, 7.709, 6.37], [0.014, 4.808, 7.061], [-0.019, -0.032, 7.096], [2.537, 5.112, 7.138], [2.489, 7.669, 7.237], [0.021, 7.943, 7.256], [0.021, 2.505, 7.269], [-2.577, 5.096, 7.279], [-2.504, 7.606, 7.296], [-2.735, 3.795, 8.125], [2.498, 6.292, 8.11], [0.099, 3.851, 8.146], [-2.375, 6.327, 8.138], [-0.065, 1.206, 8.16], [0.099, 7.588, 8.677], [3.732, 6.11, 8.974], [0.367, 9.576, 9.218], [1.954, 4.406, 9.302], [-1.443, 4.437, 9.595], [-1.598, 7.242, 9.786], [1.901, 7.302, 9.964], [0.206, 2.255, 10.162], [3.687, 5.297, 11.284], [0.289, 5.337, 11.467], [-3.267, 5.317, 11.494], [0.199, 8.314, 12.28], [1.958, 3.228, 12.261], [-1.49, 3.232, 12.307], [0.197, 1.22, 13.389], [-1.478, 6.352, 13.393], [1.945, 6.312, 13.364], [-3.181, 4.28, 14.389], [0.22, 4.295, 14.395], [3.637, 4.255, 14.392], [-1.481, 2.249, 15.466], [1.9, 2.27, 15.454], [0.234, 7.364, 15.461], [0.245, 0.191, 16.48], [-1.501, 5.316, 16.471], [1.92, 5.314, 16.504]]}}, {"contact_face": "(100)", "contact_strains_percent": [-2.2, -2.2], "area_angstrom2": 52.2, "formula": "B78N79Ta40", "electron_barrier_eV": 2.92, "hole_barrier_eV": 2.87, "interface_energy_J_per_m2": 3.42, "rough_electron_barriers_at_the_semiconductors_upper_and_lower_faces_from_the_field_in_its_middle_eV": [2.14, 3.7], "k_mesh": [4, 4, 1], "largest_force_eV_per_angstrom": 0.177, "relaxation_settled": true, "thickest_mixed_layer_angstrom": 0.0, "contact_atoms": 40, "contact_atoms_over_3.6_angstrom_from_the_semiconductors": 22, "structure_from_the_learned_potential": {"lattice_angstrom": [[5.11, 5.11, 0.0], [-5.11, 5.11, 0.0], [0.002, -5.086, 31.816]], "species": ["Ta", "Ta", "Ta", "Ta", "Ta", "Ta", "Ta", "Ta", "Ta", "Ta", "B", "B", "B", "B", "N", "N", "N", "N", "N", "N", "N", "N", "B", "B", "B", "B", "B", "B", "B", "B", "N", "N", "N", "N", "N", "N", "N", "N", "B", "B", "B", "B", "B", "B", "B", "B", "N", "N", "N", "N", "N", "N", "N", "N", "B", "B", "B", "B", "B", "B", "B", "B", "N", "N", "N", "N", "N", "N", "N", "N", "B", "B", "B", "B", "B", "B", "B", "B", "N", "N", "N", "N", "N", "N", "N", "N", "B", "B", "B", "B", "B", "B", "B", "B", "N", "N", "N", "N", "N", "N", "N", "N", "B", "B", "B", "B", "B", "B", "B", "B", "N", "N", "N", "N", "N", "N", "N", "N", "B", "B", "B", "B", "B", "B", "B", "B", "N", "N", "N", "N", "N", "N", "N", "N", "B", "B", "B", "B", "B", "B", "B", "B", "N", "N", "N", "N", "N", "N", "N", "N", "B", "B", "B", "B", "B", "B", "B", "B", "N", "N", "N", "N", "N", "N", "N", "B", "B", "Ta", "Ta", "Ta", "Ta", "Ta", "Ta", "Ta", "Ta", "Ta", "Ta", "Ta", "Ta", "Ta", "Ta", "Ta", "Ta", "Ta", "Ta", "Ta", "Ta", "Ta", "Ta", "Ta", "Ta", "Ta", "Ta", "Ta", "Ta", "Ta", "Ta"], "cartesian_positions_angstrom": [[-2.546, 2.548, -11.72], [1.532, 4.657, -11.661], [-1.511, 5.545, -11.662], [0.534, 1.46, -11.54], [-0.511, 8.745, -11.538], [-2.548, 7.656, -9.989], [3.584, 5.899, -9.817], [-3.564, 4.306, -9.814], [0.509, 6.668, -9.727], [-0.479, 3.531, -9.725], [-1.537, 5.518, -9.448], [1.559, 4.681, -9.443], [1.05, 1.239, -8.9], [-1.053, 8.971, -8.889], [1.279, 7.773, -8.171], [1.247, 2.504, -8.156], [-1.275, 2.442, -8.171], [-1.244, 7.709, -8.152], [1.289, 5.132, -8.097], [-1.277, 5.08, -8.101], [-3.87, 5.184, -7.989], [3.872, 5.027, -7.986], [-2.553, 2.551, -7.316], [0.048, 7.691, -7.23], [-0.042, 2.535, -7.235], [0.005, 5.108, -7.22], [2.561, 2.556, -7.224], [-2.556, 5.108, -7.186], [2.563, 5.108, -7.174], [-5.107, 5.111, -7.11], [0.017, 6.398, -6.326], [-0.011, 3.82, -6.325], [-2.547, 3.825, -6.317], [2.548, 6.393, -6.315], [-2.526, 6.395, -6.308], [2.534, 3.816, -6.301], [-0.007, 1.295, -6.277], [0.009, 8.933, -6.267], [-1.274, 3.83, -5.411], [1.283, 6.389, -5.405], [-1.253, 6.403, -5.406], [1.261, 3.823, -5.407], [-1.281, 8.936, -5.384], [3.824, 6.403, -5.396], [1.281, 1.284, -5.396], [-3.818, 3.816, -5.391], [-1.272, 5.116, -4.517], [1.275, 5.102, -4.51], [-3.827, 5.109, -4.508], [3.823, 5.114, -4.504], [-1.274, 7.664, -4.5], [-1.288, 2.563, -4.502], [1.28, 7.66, -4.495], [1.272, 2.553, -4.505], [5.11, 5.111, -3.608], [-0.006, 2.557, -3.606], [-2.555, 2.552, -3.599], [-2.551, 5.11, -3.608], [2.554, 2.558, -3.608], [2.552, 5.11, -3.602], [0.002, 5.109, -3.606], [0.0, 7.665, -3.601], [0.0, 1.278, -2.71], [0.0, 3.832, -2.71], [-2.555, 3.832, -2.71], [-2.555, 6.387, -2.71], [2.555, 3.832, -2.71], [2.555, 6.387, -2.71], [0.0, 6.387, -2.71], [0.0, 8.942, -2.71], [-3.832, 3.832, -1.807], [1.278, 1.278, -1.807], [3.832, 6.387, -1.807], [-1.278, 3.832, -1.807], [-1.278, 6.387, -1.807], [3.832, 3.832, -1.807], [1.278, 3.832, -1.807], [1.278, 6.387, -1.807], [-3.832, 5.11, -0.903], [1.278, 2.555, -0.903], [-1.278, 2.555, -0.903], [-1.278, 5.11, -0.903], [-1.278, 7.665, -0.903], [3.832, 5.11, -0.903], [1.278, 5.11, -0.903], [1.278, 7.665, -0.903], [-2.555, 2.555, 0.0], [-2.555, 5.11, 0.0], [5.11, 5.11, 0.0], [0.0, 2.555, 0.0], [0.0, 5.11, 0.0], [0.0, 7.665, 0.0], [2.555, 2.555, 0.0], [2.555, 5.11, 0.0], [-2.555, 3.832, 0.903], [-2.555, 6.387, 0.903], [0.0, 1.278, 0.903], [0.0, 3.832, 0.903], [0.0, 6.387, 0.903], [0.0, 8.942, 0.903], [2.555, 3.832, 0.903], [2.555, 6.387, 0.903], [3.832, 6.387, 1.807], [-1.278, 3.832, 1.807], [-3.832, 3.832, 1.807], [1.278, 1.278, 1.807], [1.278, 3.832, 1.807], [1.278, 6.387, 1.807], [-1.278, 6.387, 1.807], [3.832, 3.832, 1.807], [-1.278, 2.555, 2.71], [-1.278, 5.11, 2.71], [-3.832, 5.11, 2.71], [1.278, 2.555, 2.71], [1.278, 5.11, 2.71], [1.278, 7.665, 2.71], [-1.278, 7.665, 2.71], [3.832, 5.11, 2.71], [5.111, 5.107, 3.605], [0.001, 2.555, 3.606], [2.555, 7.665, 3.598], [-2.556, 5.107, 3.605], [2.556, 2.558, 3.595], [2.556, 5.116, 3.6], [0.002, 5.109, 3.603], [0.001, 7.668, 3.605], [2.556, 3.831, 4.508], [0.0, 3.831, 4.522], [-2.555, 6.395, 4.51], [2.57, 6.402, 4.516], [-2.566, 3.817, 4.519], [0.004, 1.276, 4.522], [0.0, 8.94, 4.525], [0.002, 6.389, 4.52], [-1.297, 3.845, 5.393], [1.3, 3.862, 5.384], [-1.294, 6.362, 5.379], [1.302, 6.377, 5.387], [3.825, 3.841, 5.398], [-3.822, 6.378, 5.4], [-1.271, 1.286, 5.412], [1.273, 8.931, 5.416], [-1.305, 5.103, 6.295], [1.298, 5.124, 6.294], [-3.828, 5.098, 6.324], [3.829, 5.119, 6.322], [-1.286, 7.689, 6.34], [1.294, 2.527, 6.344], [-1.26, 2.541, 6.369], [1.274, 7.67, 6.365], [-0.019, 7.411, 7.033], [0.03, 2.814, 7.037], [0.0, 0.002, 7.109], [-0.001, 5.114, 7.13], [-2.563, 5.071, 7.29], [2.562, 5.153, 7.287], [2.562, 2.555, 7.301], [-2.552, 2.561, 7.406], [-0.089, 6.351, 8.039], [0.102, 3.871, 8.039], [2.56, 3.851, 8.195], [-2.551, 6.371, 8.198], [-2.548, 3.844, 8.209], [2.549, 6.385, 8.203], [0.002, 0.007, 8.474], [1.288, 4.042, 8.971], [-1.277, 6.181, 8.969], [-3.614, 4.754, 9.806], [3.61, 5.473, 9.803], [0.881, 6.718, 9.833], [-0.875, 3.515, 9.834], [-2.558, 7.663, 10.092], [1.429, 4.598, 11.53], [-1.419, 5.631, 11.523], [-0.418, 8.699, 11.697], [0.423, 1.528, 11.7], [-2.551, 2.555, 11.783], [3.554, 5.574, 13.37], [2.56, 2.56, 13.306], [-3.542, 4.656, 13.366], [0.535, 6.633, 13.348], [-0.526, 3.598, 13.348], [-2.546, 2.563, 15.069], [1.532, 4.592, 15.059], [0.511, 1.538, 15.062], [-0.494, 8.698, 15.061], [-1.515, 5.642, 15.059], [-3.558, 4.616, 16.796], [0.535, 6.644, 16.773], [-0.512, 3.597, 16.774], [3.58, 5.626, 16.796], [2.566, 2.566, 16.765], [0.49, 1.575, 18.477], [-0.466, 8.674, 18.476], [-1.495, 5.656, 18.51], [-2.542, 2.568, 18.543], [1.52, 4.592, 18.51]]}, "structure_relaxed_in_r2scan": {"lattice_angstrom": [[5.11, 5.11, 0.0], [-5.11, 5.11, 0.0], [0.005, -5.101, 31.835]], "species": ["Ta", "Ta", "Ta", "Ta", "Ta", "Ta", "Ta", "Ta", "Ta", "Ta", "B", "B", "B", "B", "N", "N", "N", "N", "N", "N", "N", "N", "B", "B", "B", "B", "B", "B", "B", "B", "N", "N", "N", "N", "N", "N", "N", "N", "B", "B", "B", "B", "B", "B", "B", "B", "N", "N", "N", "N", "N", "N", "N", "N", "B", "B", "B", "B", "B", "B", "B", "B", "N", "N", "N", "N", "N", "N", "N", "N", "B", "B", "B", "B", "B", "B", "B", "B", "N", "N", "N", "N", "N", "N", "N", "N", "B", "B", "B", "B", "B", "B", "B", "B", "N", "N", "N", "N", "N", "N", "N", "N", "B", "B", "B", "B", "B", "B", "B", "B", "N", "N", "N", "N", "N", "N", "N", "N", "B", "B", "B", "B", "B", "B", "B", "B", "N", "N", "N", "N", "N", "N", "N", "N", "B", "B", "B", "B", "B", "B", "B", "B", "N", "N", "N", "N", "N", "N", "N", "N", "B", "B", "B", "B", "B", "B", "B", "B", "N", "N", "N", "N", "N", "N", "N", "B", "B", "Ta", "Ta", "Ta", "Ta", "Ta", "Ta", "Ta", "Ta", "Ta", "Ta", "Ta", "Ta", "Ta", "Ta", "Ta", "Ta", "Ta", "Ta", "Ta", "Ta", "Ta", "Ta", "Ta", "Ta", "Ta", "Ta", "Ta", "Ta", "Ta", "Ta"], "cartesian_positions_angstrom": [[-2.552, 2.554, -11.707], [1.529, 4.63, -11.682], [-1.523, 5.586, -11.681], [0.522, 1.493, -11.576], [-0.515, 8.724, -11.576], [-2.552, 7.664, -10.032], [3.606, 5.937, -9.825], [-3.6, 4.279, -9.82], [0.531, 6.663, -9.748], [-0.524, 3.552, -9.746], [-1.555, 5.573, -9.451], [1.561, 4.645, -9.45], [1.128, 1.254, -8.889], [-1.132, 8.967, -8.884], [1.276, 7.766, -8.193], [1.26, 2.507, -8.147], [-1.275, 2.453, -8.191], [-1.261, 7.712, -8.146], [1.291, 5.148, -8.129], [-1.291, 5.073, -8.129], [-3.861, 5.185, -8.008], [3.862, 5.037, -8.007], [-2.555, 2.557, -7.335], [0.039, 7.688, -7.254], [-0.04, 2.536, -7.254], [-0.0, 5.108, -7.262], [2.555, 2.558, -7.23], [-2.551, 5.101, -7.195], [2.551, 5.116, -7.196], [-5.11, 5.11, -7.142], [0.011, 6.393, -6.345], [-0.01, 3.827, -6.338], [-2.552, 3.824, -6.326], [2.553, 6.396, -6.334], [-2.536, 6.4, -6.317], [2.533, 3.821, -6.312], [-0.006, 1.286, -6.287], [0.004, 8.936, -6.283], [-1.281, 3.831, -5.431], [1.283, 6.392, -5.437], [-1.265, 6.398, -5.431], [1.265, 3.828, -5.423], [-1.282, 8.934, -5.408], [3.823, 6.399, -5.417], [1.281, 1.284, -5.412], [-3.825, 3.816, -5.412], [-1.273, 5.117, -4.523], [1.273, 5.113, -4.52], [-3.825, 5.11, -4.515], [3.828, 5.11, -4.512], [-1.278, 7.662, -4.508], [-1.279, 2.558, -4.512], [1.281, 7.656, -4.508], [1.276, 2.555, -4.512], [5.113, 5.11, -3.617], [-0.0, 2.556, -3.615], [-2.553, 2.555, -3.615], [-2.551, 5.11, -3.619], [2.553, 2.555, -3.613], [2.553, 5.109, -3.619], [-0.001, 5.11, -3.621], [0.001, 7.664, -3.614], [0.0, 1.278, -2.71], [0.0, 3.832, -2.71], [-2.555, 3.832, -2.71], [-2.555, 6.387, -2.71], [2.555, 3.832, -2.71], [2.555, 6.387, -2.71], [0.0, 6.387, -2.71], [0.0, 8.942, -2.71], [-3.832, 3.832, -1.807], [1.278, 1.278, -1.807], [3.832, 6.387, -1.807], [-1.278, 3.832, -1.807], [-1.278, 6.387, -1.807], [3.832, 3.832, -1.807], [1.278, 3.832, -1.807], [1.278, 6.387, -1.807], [-3.832, 5.11, -0.903], [1.278, 2.555, -0.903], [-1.278, 2.555, -0.903], [-1.278, 5.11, -0.903], [-1.278, 7.665, -0.903], [3.832, 5.11, -0.903], [1.278, 5.11, -0.903], [1.278, 7.665, -0.903], [-2.555, 2.555, 0.0], [-2.555, 5.11, 0.0], [5.11, 5.11, 0.0], [0.0, 2.555, 0.0], [0.0, 5.11, 0.0], [0.0, 7.665, 0.0], [2.555, 2.555, 0.0], [2.555, 5.11, 0.0], [-2.555, 3.832, 0.903], [-2.555, 6.387, 0.903], [0.0, 1.278, 0.903], [0.0, 3.832, 0.903], [0.0, 6.387, 0.903], [0.0, 8.942, 0.903], [2.555, 3.832, 0.903], [2.555, 6.387, 0.903], [3.832, 6.387, 1.807], [-1.278, 3.832, 1.807], [-3.832, 3.832, 1.807], [1.278, 1.278, 1.807], [1.278, 3.832, 1.807], [1.278, 6.387, 1.807], [-1.278, 6.387, 1.807], [3.832, 3.832, 1.807], [-1.278, 2.555, 2.71], [-1.278, 5.11, 2.71], [-3.832, 5.11, 2.71], [1.278, 2.555, 2.71], [1.278, 5.11, 2.71], [1.278, 7.665, 2.71], [-1.278, 7.665, 2.71], [3.832, 5.11, 2.71], [5.11, 5.11, 3.61], [0.001, 2.553, 3.608], [2.555, 7.667, 3.606], [-2.558, 5.106, 3.606], [2.555, 2.553, 3.603], [2.558, 5.114, 3.606], [0.0, 5.111, 3.605], [-0.001, 7.666, 3.608], [2.557, 3.83, 4.51], [0.003, 3.832, 4.512], [-2.56, 6.388, 4.512], [2.562, 6.399, 4.515], [-2.558, 3.823, 4.518], [0.002, 1.278, 4.518], [-0.005, 8.941, 4.518], [-0.0, 6.389, 4.514], [-1.292, 3.848, 5.41], [1.296, 3.859, 5.401], [-1.296, 6.364, 5.398], [1.296, 6.377, 5.408], [3.826, 3.842, 5.414], [-3.83, 6.375, 5.415], [-1.274, 1.286, 5.423], [1.273, 8.932, 5.421], [-1.295, 5.105, 6.298], [1.294, 5.12, 6.298], [-3.832, 5.096, 6.316], [3.833, 5.12, 6.316], [-1.289, 7.692, 6.338], [1.288, 2.528, 6.336], [-1.263, 2.552, 6.352], [1.263, 7.67, 6.354], [-0.024, 7.422, 7.048], [0.024, 2.798, 7.047], [0.0, -0.0, 7.117], [-0.0, 5.109, 7.158], [-2.577, 5.072, 7.305], [2.577, 5.146, 7.304], [2.554, 2.554, 7.315], [-2.554, 2.554, 7.409], [-0.085, 6.363, 8.033], [0.085, 3.855, 8.033], [2.551, 3.849, 8.182], [-2.55, 6.37, 8.182], [-2.562, 3.836, 8.199], [2.56, 6.382, 8.199], [0.0, 0.002, 8.474], [1.277, 4.022, 8.978], [-1.276, 6.197, 8.98], [-3.631, 4.712, 9.826], [3.634, 5.513, 9.827], [0.896, 6.686, 9.833], [-0.895, 3.537, 9.834], [-2.553, 7.667, 10.105], [1.495, 4.592, 11.548], [-1.491, 5.631, 11.548], [-0.45, 8.681, 11.685], [0.454, 1.542, 11.686], [-2.553, 2.556, 11.746], [3.578, 5.597, 13.371], [2.558, 2.557, 13.306], [-3.571, 4.627, 13.371], [0.53, 6.626, 13.32], [-0.524, 3.598, 13.32], [-2.549, 2.558, 15.1], [1.522, 4.607, 15.054], [0.532, 1.525, 15.05], [-0.521, 8.702, 15.05], [-1.511, 5.62, 15.054], [-3.569, 4.592, 16.811], [0.506, 6.653, 16.793], [-0.49, 3.578, 16.794], [3.584, 5.638, 16.81], [2.562, 2.56, 16.766], [0.507, 1.551, 18.471], [-0.491, 8.682, 18.471], [-1.498, 5.644, 18.514], [-2.547, 2.562, 18.508], [1.514, 4.59, 18.513]]}}, {"contact_face": "(110)", "contact_strains_percent": [4.9, -6.0], "area_angstrom2": 45.7, "formula": "B65N66Ta36", "electron_barrier_eV": 3.2, "hole_barrier_eV": 2.58, "interface_energy_J_per_m2": 3.18, "rough_electron_barriers_at_the_semiconductors_upper_and_lower_faces_from_the_field_in_its_middle_eV": [2.96, 3.44], "k_mesh": [6, 4, 1], "largest_force_eV_per_angstrom": 0.232, "relaxation_settled": false, "thickest_mixed_layer_angstrom": 0.0, "contact_atoms": 36, "contact_atoms_over_3.6_angstrom_from_the_semiconductors": 24, "structure_from_the_learned_potential": {"lattice_angstrom": [[2.555, 5.11, 0.0], [-7.665, 2.555, 0.0], [2.159, 2.18, 31.19]], "species": ["Ta", "Ta", "Ta", "Ta", "Ta", "Ta", "Ta", "Ta", "Ta", "Ta", "Ta", "Ta", "B", "N", "N", "N", "N", "N", "B", "B", "B", "B", "B", "B", "B", "N", "N", "N", "N", "N", "N", "N", "B", "B", "B", "B", "B", "B", "B", "N", "N", "N", "N", "N", "N", "N", "B", "B", "B", "B", "B", "B", "B", "N", "N", "N", "N", "N", "N", "N", "B", "B", "B", "B", "B", "B", "B", "N", "N", "N", "N", "N", "N", "N", "B", "B", "B", "B", "B", "B", "B", "N", "N", "N", "N", "N", "N", "N", "B", "B", "B", "B", "B", "B", "B", "N", "N", "N", "N", "N", "N", "N", "B", "B", "B", "B", "B", "B", "B", "N", "N", "N", "N", "N", "N", "N", "B", "B", "B", "B", "B", "B", "B", "N", "N", "N", "N", "N", "N", "N", "B", "B", "B", "B", "B", "B", "B", "N", "N", "N", "N", "N", "B", "Ta", "Ta", "Ta", "Ta", "Ta", "Ta", "Ta", "Ta", "Ta", "Ta", "Ta", "Ta", "Ta", "Ta", "Ta", "Ta", "Ta", "Ta", "Ta", "Ta", "Ta", "Ta", "Ta", "Ta"], "cartesian_positions_angstrom": [[-3.505, 3.519, -12.075], [-0.984, 5.659, -12.073], [-3.554, 6.514, -12.059], [-0.931, 2.697, -12.028], [1.59, 4.853, -11.984], [-6.033, 4.444, -11.975], [-4.865, 2.414, -9.803], [-2.313, 4.539, -9.76], [-2.254, 1.62, -9.697], [0.351, 1.02, -9.606], [0.317, 3.928, -9.571], [-4.72, 5.638, -9.496], [-1.284, 5.756, -8.236], [-1.276, 2.75, -8.174], [1.226, 2.506, -8.164], [1.348, 5.167, -8.154], [-6.361, 2.331, -8.148], [-3.782, 2.222, -8.009], [-5.08, 7.63, -7.25], [-0.023, 2.603, -7.246], [-5.133, 2.471, -7.207], [-5.264, 5.066, -7.203], [-2.515, 2.592, -7.21], [0.11, 5.208, -7.208], [-2.517, 5.14, -7.194], [-5.111, 3.801, -6.358], [-2.57, 3.868, -6.348], [0.009, 1.281, -6.333], [-5.13, 6.36, -6.326], [0.011, 3.879, -6.33], [-2.484, 1.321, -6.265], [-2.59, 6.358, -6.268], [-3.839, 3.837, -5.423], [-6.398, 3.832, -5.415], [-1.263, 3.854, -5.416], [1.275, 3.842, -5.401], [-3.858, 6.369, -5.392], [-1.239, 1.284, -5.384], [-3.811, 1.284, -5.386], [-3.825, 2.566, -4.521], [-6.397, 2.552, -4.522], [1.28, 2.558, -4.521], [-3.846, 5.103, -4.515], [-1.268, 5.116, -4.512], [-1.261, 2.571, -4.515], [1.295, 5.112, -4.503], [2.559, 5.108, -3.599], [0.008, 2.559, -3.607], [-5.109, 2.557, -3.614], [-5.112, 5.106, -3.604], [0.014, 5.11, -3.603], [-2.543, 2.56, -3.61], [-2.556, 5.107, -3.607], [0.0, 1.278, -2.71], [0.0, 3.832, -2.71], [-5.11, 3.832, -2.71], [-5.11, 6.387, -2.71], [-2.555, 1.278, -2.71], [-2.555, 3.832, -2.71], [-2.555, 6.387, -2.71], [-3.832, 6.387, -1.807], [-6.387, 3.832, -1.807], [-1.278, 6.387, -1.807], [-3.832, 3.832, -1.807], [1.278, 3.832, -1.807], [-1.278, 1.278, -1.807], [-1.278, 3.832, -1.807], [-6.387, 2.555, -0.903], [-6.387, 5.11, -0.903], [-3.832, 2.555, -0.903], [-3.832, 5.11, -0.903], [1.278, 5.11, -0.903], [-1.278, 2.555, -0.903], [-1.278, 5.11, -0.903], [-2.555, 5.11, 0.0], [-5.11, 2.555, 0.0], [0.0, 5.11, 0.0], [-2.555, 2.555, 0.0], [-5.11, 5.11, 0.0], [0.0, 0.0, 0.0], [0.0, 2.555, 0.0], [-2.555, 6.387, 0.903], [-5.11, 3.832, 0.903], [-2.555, 1.278, 0.903], [-2.555, 3.832, 0.903], [-5.11, 6.387, 0.903], [0.0, 1.278, 0.903], [0.0, 3.832, 0.903], [-1.278, 3.832, 1.807], [-1.278, 6.387, 1.807], [1.278, 3.832, 1.807], [-1.278, 1.278, 1.807], [-3.832, 3.832, 1.807], [-3.832, 6.387, 1.807], [-6.387, 3.832, 1.807], [-1.278, 5.11, 2.71], [-3.832, 2.555, 2.71], [1.278, 5.11, 2.71], [-1.278, 2.555, 2.71], [-3.832, 5.11, 2.71], [-6.387, 2.555, 2.71], [-6.387, 5.11, 2.71], [-0.001, 2.556, 3.595], [0.001, 5.123, 3.599], [-5.109, 5.104, 3.602], [0.002, -0.004, 3.588], [-2.553, 2.565, 3.607], [-2.555, 5.116, 3.609], [-5.109, 2.555, 3.607], [0.001, 1.27, 4.492], [-0.0, 3.844, 4.499], [-5.103, 6.381, 4.498], [-2.557, 1.289, 4.508], [-2.552, 3.844, 4.518], [-2.549, 6.393, 4.518], [-5.109, 3.824, 4.515], [1.278, 3.829, 5.356], [-6.396, 3.82, 5.38], [-1.274, 1.298, 5.37], [-1.273, 3.871, 5.398], [-3.824, 6.367, 5.39], [-3.824, 1.3, 5.421], [-3.828, 3.836, 5.423], [1.258, 2.544, 6.28], [1.304, 5.131, 6.291], [-1.27, 2.56, 6.296], [-6.398, 2.557, 6.319], [-1.254, 5.142, 6.331], [-3.841, 5.111, 6.324], [-3.819, 2.57, 6.348], [-5.114, 7.416, 7.059], [-0.011, 2.713, 7.081], [-5.141, 5.084, 7.231], [0.058, 5.17, 7.245], [-2.548, 5.144, 7.252], [-5.11, 2.567, 7.272], [-2.516, 2.591, 7.268], [-5.175, 6.404, 8.092], [-2.558, 6.413, 8.094], [-5.212, 3.846, 8.099], [-2.509, 3.883, 8.161], [-2.408, 1.317, 8.173], [-0.002, 3.731, 8.334], [-1.324, 5.599, 9.62], [-6.494, 4.528, 9.677], [-1.424, 2.62, 9.704], [1.236, 4.877, 9.721], [-3.874, 6.601, 9.729], [-3.914, 3.686, 9.777], [-2.656, 1.67, 12.05], [-5.195, 5.511, 12.06], [-0.077, 0.837, 12.063], [-0.082, 3.804, 12.069], [-2.628, 4.68, 12.079], [-5.19, 2.544, 12.093], [1.203, 4.872, 14.425], [-6.47, 4.456, 14.442], [-1.353, 5.721, 14.419], [-1.363, 2.737, 14.42], [-3.909, 6.583, 14.439], [-3.917, 3.604, 14.428], [-0.072, 3.805, 16.789], [-0.076, 0.836, 16.823], [-2.638, 4.654, 16.786], [-2.637, 1.671, 16.785], [-5.183, 5.526, 16.837], [-5.196, 2.536, 16.814]]}, "structure_relaxed_in_r2scan": {"lattice_angstrom": [[2.555, 5.11, 0.0], [-7.665, 2.555, 0.0], [1.99, 2.296, 31.397]], "species": ["Ta", "Ta", "Ta", "Ta", "Ta", "Ta", "Ta", "Ta", "Ta", "Ta", "Ta", "Ta", "B", "N", "N", "N", "N", "N", "B", "B", "B", "B", "B", "B", "B", "N", "N", "N", "N", "N", "N", "N", "B", "B", "B", "B", "B", "B", "B", "N", "N", "N", "N", "N", "N", "N", "B", "B", "B", "B", "B", "B", "B", "N", "N", "N", "N", "N", "N", "N", "B", "B", "B", "B", "B", "B", "B", "N", "N", "N", "N", "N", "N", "N", "B", "B", "B", "B", "B", "B", "B", "N", "N", "N", "N", "N", "N", "N", "B", "B", "B", "B", "B", "B", "B", "N", "N", "N", "N", "N", "N", "N", "B", "B", "B", "B", "B", "B", "B", "N", "N", "N", "N", "N", "N", "N", "B", "B", "B", "B", "B", "B", "B", "N", "N", "N", "N", "N", "N", "N", "B", "B", "B", "B", "B", "B", "B", "N", "N", "N", "N", "N", "B", "Ta", "Ta", "Ta", "Ta", "Ta", "Ta", "Ta", "Ta", "Ta", "Ta", "Ta", "Ta", "Ta", "Ta", "Ta", "Ta", "Ta", "Ta", "Ta", "Ta", "Ta", "Ta", "Ta", "Ta"], "cartesian_positions_angstrom": [[-3.32, 3.471, -12.054], [-0.79, 5.6, -12.1], [-3.34, 6.47, -12.043], [-0.75, 2.634, -12.048], [1.786, 4.833, -12.038], [-5.834, 4.418, -12.016], [-4.696, 2.36, -9.803], [-2.04, 4.506, -9.726], [-2.054, 1.533, -9.681], [0.576, 0.91, -9.692], [0.57, 3.791, -9.683], [-4.482, 5.519, -9.465], [-1.283, 5.852, -8.232], [-1.288, 2.775, -8.174], [1.305, 2.473, -8.198], [1.322, 5.166, -8.18], [-6.35, 2.291, -8.148], [-3.785, 2.266, -7.975], [-5.098, 7.615, -7.28], [-0.016, 2.612, -7.284], [-5.139, 2.469, -7.194], [-5.178, 5.06, -7.201], [-2.51, 2.607, -7.194], [0.099, 5.228, -7.236], [-2.633, 5.132, -7.221], [-5.113, 3.793, -6.342], [-2.579, 3.879, -6.336], [0.016, 1.284, -6.363], [-5.134, 6.36, -6.322], [0.005, 3.887, -6.359], [-2.486, 1.328, -6.263], [-2.59, 6.357, -6.271], [-3.842, 3.829, -5.418], [-6.402, 3.823, -5.438], [-1.266, 3.864, -5.438], [1.267, 3.84, -5.428], [-3.861, 6.37, -5.399], [-1.239, 1.288, -5.413], [-3.816, 1.278, -5.398], [-3.832, 2.558, -4.512], [-6.403, 2.551, -4.512], [1.269, 2.552, -4.526], [-3.848, 5.102, -4.504], [-1.267, 5.116, -4.513], [-1.26, 2.575, -4.523], [1.288, 5.114, -4.512], [2.549, 5.109, -3.608], [0.002, 2.56, -3.616], [-5.116, 2.554, -3.614], [-5.12, 5.106, -3.614], [0.008, 5.11, -3.612], [-2.544, 2.559, -3.617], [-2.555, 5.107, -3.613], [0.0, 1.278, -2.71], [0.0, 3.832, -2.71], [-5.11, 3.832, -2.71], [-5.11, 6.387, -2.71], [-2.555, 1.278, -2.71], [-2.555, 3.832, -2.71], [-2.555, 6.387, -2.71], [-3.832, 6.387, -1.807], [-6.387, 3.832, -1.807], [-1.278, 6.387, -1.807], [-3.832, 3.832, -1.807], [1.278, 3.832, -1.807], [-1.278, 1.278, -1.807], [-1.278, 3.832, -1.807], [-6.387, 2.555, -0.903], [-6.387, 5.11, -0.903], [-3.832, 2.555, -0.903], [-3.832, 5.11, -0.903], [1.278, 5.11, -0.903], [-1.278, 2.555, -0.903], [-1.278, 5.11, -0.903], [-2.555, 5.11, 0.0], [-5.11, 2.555, 0.0], [0.0, 5.11, 0.0], [-2.555, 2.555, 0.0], [-5.11, 5.11, 0.0], [0.0, 0.0, 0.0], [0.0, 2.555, 0.0], [-2.555, 6.387, 0.903], [-5.11, 3.832, 0.903], [-2.555, 1.278, 0.903], [-2.555, 3.832, 0.903], [-5.11, 6.387, 0.903], [0.0, 1.278, 0.903], [0.0, 3.832, 0.903], [-1.278, 3.832, 1.807], [-1.278, 6.387, 1.807], [1.278, 3.832, 1.807], [-1.278, 1.278, 1.807], [-3.832, 3.832, 1.807], [-3.832, 6.387, 1.807], [-6.387, 3.832, 1.807], [-1.278, 5.11, 2.71], [-3.832, 2.555, 2.71], [1.278, 5.11, 2.71], [-1.278, 2.555, 2.71], [-3.832, 5.11, 2.71], [-6.387, 2.555, 2.71], [-6.387, 5.11, 2.71], [-0.002, 2.559, 3.599], [-0.003, 5.121, 3.608], [-5.107, 5.103, 3.604], [0.001, 0.001, 3.598], [-2.556, 2.567, 3.62], [-2.555, 5.116, 3.619], [-5.107, 2.554, 3.618], [0.002, 1.278, 4.49], [-0.001, 3.846, 4.505], [-5.11, 6.38, 4.504], [-2.56, 1.291, 4.517], [-2.554, 3.848, 4.53], [-2.552, 6.388, 4.531], [-5.106, 3.824, 4.52], [1.275, 3.823, 5.366], [-6.399, 3.81, 5.392], [-1.269, 1.295, 5.387], [-1.275, 3.872, 5.424], [-3.83, 6.35, 5.422], [-3.828, 1.289, 5.463], [-3.83, 3.828, 5.458], [1.266, 2.522, 6.265], [1.289, 5.144, 6.292], [-1.265, 2.561, 6.307], [-6.418, 2.541, 6.334], [-1.252, 5.129, 6.36], [-3.847, 5.1, 6.354], [-3.83, 2.562, 6.367], [-5.146, 7.442, 7.075], [0.012, 2.725, 7.05], [-5.161, 5.06, 7.25], [0.061, 5.169, 7.267], [-2.546, 5.12, 7.299], [-5.132, 2.55, 7.302], [-2.522, 2.579, 7.295], [-5.338, 6.397, 8.09], [-2.602, 6.397, 8.137], [-5.237, 3.841, 8.136], [-2.48, 3.849, 8.164], [-2.423, 1.318, 8.21], [0.32, 3.718, 8.268], [-1.317, 5.862, 9.733], [-6.512, 4.443, 9.808], [-1.358, 2.739, 9.704], [1.198, 4.959, 9.816], [-3.943, 6.653, 9.75], [-3.89, 3.733, 9.762], [-2.643, 1.769, 12.134], [-5.211, 5.579, 12.151], [-0.093, 0.876, 12.145], [-0.097, 3.865, 12.117], [-2.627, 4.771, 12.114], [-5.183, 2.61, 12.126], [1.21, 4.941, 14.514], [-6.465, 4.522, 14.536], [-1.353, 5.799, 14.514], [-1.352, 2.812, 14.533], [-3.907, 6.647, 14.544], [-3.912, 3.669, 14.511], [-0.06, 3.867, 16.934], [-0.056, 0.924, 16.945], [-2.617, 4.73, 16.928], [-2.641, 1.73, 16.929], [-5.155, 5.598, 16.977], [-5.18, 2.611, 16.978]]}}], "notes_on_the_results": {"notes": ["the relaxation of cell 4 stopped before it had settled, so those values aren't a fully relaxed interface's", "the search could add or remove atoms at the chemical potentials given, as if from a reservoir, and the interface energy includes what that gained; had the two crystals been their only source, with pure elements left over, the same cells would give 3.49 J/m², or less if those elements reacted in turn"]}, "run_times": ["structure search with the learned potential PET-MAD, 4 runs (167 to 197 atoms): 778 to 1,200 s each on 16 vCPUs (AMD EPYC, Intel Xeon).", "r²SCAN relaxation in our DFT code, 4 runs (167 to 197 atoms): 328 to 461 s each on 16 vCPUs (AMD EPYC, Intel Xeon).", "r²SCAN single point in our DFT code (192 atoms): 381 s on 16 vCPUs (AMD EPYC).", "r²SCAN single point in our DFT code, 3 runs (167 to 197 atoms): 117 to 187 s each on 16 vCPUs (AMD EPYC, Intel Xeon)."]}